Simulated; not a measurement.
{"formula": "CsNdS2", "space_group": "R-3m", "property": "band gap", "method": {"name": "HSE06, without phonons or spin–orbit coupling", "program": "our DFT code", "known_error": "In our tests on six semiconductors with 4f electrons in the core, HSE06's gap was narrower than the measured one, mostly an edge of absorption, by 0.35 eV on average and by up to 0.6."}, "notes": ["Real 4f levels can lie within the gap, and absorb light below it.", "Coordinates of k are in the reciprocal axes of the conventional cell.", "The remaining notes are on the crystal's structure and ground state.", "Nd is calculated as trivalent, with its 4f electrons held in the core, so their moment and levels are left out. Its PAW file is pslibrary's, regenerated with an added f projector that was set by agreement with VASP."], "structure": {"cell": {"a": 4.206, "c": 24.178}, "sites": [["Cs", "3a", 0, 0, 0], ["Nd", "3b", 0, 0, 0.5], ["S", "6c", 0, 0, 0.2296]], "relaxed_in": "r²SCAN+rVV10", "starting_structure": "a calculated one from the Materials Project"}, "values": {"band_gap_eV": 3.0, "gap_type": "indirect", "valence_top_at": "Γ", "conduction_bottom_at": "zone-boundary point k = (0, 0.5, 1)", "least_direct_gap_eV": 3.42, "least_direct_gap_at": "zone-boundary point k = (0, 0.5, 1)"}, "ground_state": {"method": "r²SCAN+rVV10", "program": "our DFT code", "energy_above_hull_meV_per_atom": 0, "band_gap_eV": 2.4, "magnetic_order_without_4f_moments": "none"}, "run_times": {"this_property": ["Our DFT code, HSE06 single point with band energies (4 atoms, 100 k-points, bands at 1 k-point): 20 s on 16 vCPUs (AMD EPYC)."]}}